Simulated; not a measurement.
{"series": "Responses to fields and strains: ZrO2 with 2 Y on cation sites and 1 anion vacancy, in a cell of 32 formula units, as a (111) film", "what_changes": "the strain", "about": "These values are gathered from the members' own records, and the series may have further members that aren't given here. A pair of members is compared in the methods that have both. The methods disagree on it if two put it in opposite orders, each by more than any stated margin, and it's otherwise too close to tell if one is within that margin. Signs are counted likewise. A percentage is null where the mean size is within the margin. Agreement between methods doesn't show that they're right.", "quantities": [{"quantity": "the polar phase's static permittivity normal to the film", "methods_and_checks": ["DFT, for one domain at 0 K, from structures that the learned potential PET-MAD proposed. Each functional has its own relaxations. Against measurements, the static permittivity of stress-free cells in r²SCAN+rVV10 had errors of −31 to +145% (8 values) in HfO2 and its alloys and −11 to +27% (6 values) in ZrO2 and its alloys."], "members": [{"member": "-3%", "r²SCAN+rVV10": 26.0, "r²SCAN": 27.0, "PBEsol": 27.5}, {"member": "-2%", "r²SCAN+rVV10": 24.9, "r²SCAN": 25.7, "PBEsol": 26.2, "LDA": 24.8}, {"member": "-1%", "r²SCAN+rVV10": 24.7, "r²SCAN": 25.5, "PBEsol": 26.0, "LDA": 24.5}, {"member": "0%", "r²SCAN+rVV10": 25.1, "r²SCAN": 25.8, "PBEsol": 26.4, "LDA": 25.0}, {"member": "1%", "r²SCAN+rVV10": 26.1, "r²SCAN": 26.8, "PBEsol": 27.5, "LDA": 26.3}, {"member": "2%", "r²SCAN+rVV10": 28.1, "r²SCAN": 29.3, "PBEsol": 29.7, "LDA": 27.8}, {"member": "3%", "note": "No value in r²SCAN+rVV10. It relaxed to a structure nearer to the tetragonal phase."}], "agreement": {"margin": 0.3, "all methods": {"on_each_member's_sign": {"agree": 6, "disagree": 0}, "on_each_pair's_order": {"agree": 11, "disagree": 0, "too_close_to_tell": 4}}, "r²SCAN against r²SCAN+rVV10": {"on_each_member's_sign": {"agree": 6, "disagree": 0}, "on_each_pair's_order": {"agree": 11, "disagree": 0, "too_close_to_tell": 4}, "mean_difference": 0.867, "mean_absolute_difference_as_percent_of_the_mean_size": 3.4, "mean_absolute_difference_in_changes_between_members_as_percent_of_their_mean_size": 15.8}, "PBEsol against r²SCAN+rVV10": {"on_each_member's_sign": {"agree": 6, "disagree": 0}, "on_each_pair's_order": {"agree": 12, "disagree": 0, "too_close_to_tell": 3}, "mean_difference": 1.4, "mean_absolute_difference_as_percent_of_the_mean_size": 5.4, "mean_absolute_difference_in_changes_between_members_as_percent_of_their_mean_size": 10.2}, "LDA against r²SCAN+rVV10": {"on_each_member's_sign": {"agree": 5, "disagree": 0}, "on_each_pair's_order": {"agree": 8, "disagree": 0, "too_close_to_tell": 2}, "mean_difference": -0.1, "mean_absolute_difference_as_percent_of_the_mean_size": 0.7, "mean_absolute_difference_in_changes_between_members_as_percent_of_their_mean_size": 13.8}}}, {"quantity": "the polar phase's e33, in C/m²", "methods_and_checks": ["DFT, for one domain at 0 K, from structures that the learned potential PET-MAD proposed. Each functional has its own relaxations. Signs are for an axis along the polarisation, as counted from the fluorite structure. This quantity wasn't checked against measurements in HfO2 or ZrO2."], "members": [{"member": "-3%", "r²SCAN+rVV10": -2.88, "r²SCAN": -2.4, "PBEsol": -2.75}, {"member": "-2%", "r²SCAN+rVV10": -2.05, "r²SCAN": -1.71, "PBEsol": -1.9, "LDA": -2.36}, {"member": "-1%", "r²SCAN+rVV10": -1.67, "r²SCAN": -1.4, "PBEsol": -1.54, "LDA": -1.85}, {"member": "0%", "r²SCAN+rVV10": -1.44, "r²SCAN": -1.23, "PBEsol": -1.32, "LDA": -1.55}, {"member": "1%", "r²SCAN+rVV10": -1.33, "r²SCAN": -1.19, "PBEsol": -1.21, "LDA": -1.36}, {"member": "2%", "r²SCAN+rVV10": -1.44, "r²SCAN": -1.43, "PBEsol": -1.32, "LDA": -1.34}, {"member": "3%", "note": "No value in r²SCAN+rVV10. It relaxed to a structure nearer to the tetragonal phase."}], "agreement": {"margin": 0.015, "all methods": {"on_each_member's_sign": {"agree": 6, "disagree": 0}, "on_each_pair's_order": {"agree": 12, "disagree": 3}}, "r²SCAN against r²SCAN+rVV10": {"on_each_member's_sign": {"agree": 6, "disagree": 0}, "on_each_pair's_order": {"agree": 13, "disagree": 1, "too_close_to_tell": 1}, "mean_difference": 0.242, "mean_absolute_difference_as_percent_of_the_mean_size": 13.4, "mean_absolute_difference_in_changes_between_members_as_percent_of_their_mean_size": 30.7}, "PBEsol against r²SCAN+rVV10": {"on_each_member's_sign": {"agree": 6, "disagree": 0}, "on_each_pair's_order": {"agree": 14, "disagree": 0, "too_close_to_tell": 1}, "mean_difference": 0.128, "mean_absolute_difference_as_percent_of_the_mean_size": 7.1, "mean_absolute_difference_in_changes_between_members_as_percent_of_their_mean_size": 1.9}, "LDA against r²SCAN+rVV10": {"on_each_member's_sign": {"agree": 5, "disagree": 0}, "on_each_pair's_order": {"agree": 8, "disagree": 1, "too_close_to_tell": 1}, "mean_difference": -0.106, "mean_absolute_difference_as_percent_of_the_mean_size": 9.2, "mean_absolute_difference_in_changes_between_members_as_percent_of_their_mean_size": 58.1}}}, {"quantity": "the polar phase's d33 with its plane clamped, in pm/V", "methods_and_checks": ["DFT, for one domain at 0 K, from structures that the learned potential PET-MAD proposed. Each functional has its own relaxations. Signs are for an axis along the polarisation, as counted from the fluorite structure. This quantity wasn't checked against measurements in HfO2 or ZrO2."], "members": [{"member": "-3%", "r²SCAN+rVV10": -6.51, "r²SCAN": -7.07, "PBEsol": -6.51}, {"member": "-2%", "r²SCAN+rVV10": -3.87, "r²SCAN": -4.0, "PBEsol": -3.66, "LDA": -3.46}, {"member": "-1%", "r²SCAN+rVV10": -2.76, "r²SCAN": -2.83, "PBEsol": -2.54, "LDA": -2.25}, {"member": "0%", "r²SCAN+rVV10": -1.83, "r²SCAN": -1.89, "PBEsol": -1.57, "LDA": -1.18}, {"member": "1%", "r²SCAN+rVV10": -0.64, "r²SCAN": -0.68, "PBEsol": -0.25, "LDA": 0.37}, {"member": "2%", "r²SCAN+rVV10": 0.95, "r²SCAN": 1.05, "PBEsol": 1.57, "LDA": 1.78}, {"member": "3%", "note": "No value in r²SCAN+rVV10. It relaxed to a structure nearer to the tetragonal phase."}], "agreement": {"margin": 0.05, "all methods": {"on_each_member's_sign": {"agree": 5, "disagree": 1}, "on_each_pair's_order": {"agree": 15, "disagree": 0}}, "r²SCAN against r²SCAN+rVV10": {"on_each_member's_sign": {"agree": 6, "disagree": 0}, "on_each_pair's_order": {"agree": 15, "disagree": 0}, "mean_difference": -0.127, "mean_absolute_difference_as_percent_of_the_mean_size": 5.8, "mean_absolute_difference_in_changes_between_members_as_percent_of_their_mean_size": 7.5}, "PBEsol against r²SCAN+rVV10": {"on_each_member's_sign": {"agree": 6, "disagree": 0}, "on_each_pair's_order": {"agree": 15, "disagree": 0}, "mean_difference": 0.283, "mean_absolute_difference_as_percent_of_the_mean_size": 10.3, "mean_absolute_difference_in_changes_between_members_as_percent_of_their_mean_size": 7.7}, "LDA against r²SCAN+rVV10": {"on_each_member's_sign": {"agree": 4, "disagree": 1}, "on_each_pair's_order": {"agree": 10, "disagree": 0}, "mean_difference": 0.682, "mean_absolute_difference_as_percent_of_the_mean_size": 33.9, "mean_absolute_difference_in_changes_between_members_as_percent_of_their_mean_size": 12.9}}}, {"quantity": "the tetragonal phase's static permittivity normal to the film, with its fourfold axis at about 55° to the film's normal", "methods_and_checks": ["DFT, for one domain at 0 K, from structures that the learned potential PET-MAD proposed. Each functional has its own relaxations. Against measurements, the static permittivity of stress-free cells in r²SCAN+rVV10 had errors of −31 to +145% (8 values) in HfO2 and its alloys and −11 to +27% (6 values) in ZrO2 and its alloys."], "members": [{"member": "-3%", "note": "In r²SCAN+rVV10, r²SCAN and PBEsol the tetragonal cell has distorted with the cell's own period, and only 19 to 69% of the Hf and Zr that could have eight bonds keep them. That can halve its permittivity. The other methods are in a less distorted form.", "r²SCAN+rVV10": 54.9, "r²SCAN": 27.6, "PBEsol": 29.8, "LDA": 36.5}, {"member": "-2%", "note": "In r²SCAN the tetragonal cell has distorted with the cell's own period, and only 76% of the Hf and Zr that could have eight bonds keep them. That can halve its permittivity. The other methods are in a less distorted form.", "r²SCAN+rVV10": 43.3, "r²SCAN": 50.8, "PBEsol": 44.5, "LDA": 42.2}, {"member": "-1%", "r²SCAN+rVV10": 49.6, "r²SCAN": 63.8, "PBEsol": 52.0, "LDA": 38.0}, {"member": "0%", "r²SCAN+rVV10": 39.6, "r²SCAN": 43.2, "PBEsol": 41.2, "LDA": 34.5}, {"member": "1%", "note": "In r²SCAN the tetragonal cell has distorted with the cell's own period, and only 61% of the Hf and Zr that could have eight bonds keep them. That can halve its permittivity. The other methods are in a less distorted form.", "r²SCAN+rVV10": 32.2, "r²SCAN": 32.7, "PBEsol": 33.3, "LDA": 30.5}, {"member": "2%", "note": "In r²SCAN+rVV10, r²SCAN and PBEsol the tetragonal cell has distorted with the cell's own period, and only 34 to 57% of the Hf and Zr that could have eight bonds keep them. That can halve its permittivity. The other methods are in a less distorted form.", "r²SCAN+rVV10": 27.4, "r²SCAN": 41.3, "PBEsol": 29.0, "LDA": 27.0}, {"member": "3%", "note": "In every method the tetragonal cell has distorted with the cell's own period, and only 11 to 30% of the Hf and Zr that could have eight bonds keep them. That can halve its permittivity.", "r²SCAN+rVV10": 25.9, "r²SCAN": 27.0, "PBEsol": 28.5, "LDA": 24.9}], "agreement": {"margin": 0.4, "all methods": {"on_each_member's_sign": {"agree": 7, "disagree": 0}, "on_each_pair's_order": {"agree": 14, "disagree": 7}}, "r²SCAN against r²SCAN+rVV10": {"on_each_member's_sign": {"agree": 7, "disagree": 0}, "on_each_pair's_order": {"agree": 15, "disagree": 6}, "mean_difference": 1.93, "mean_absolute_difference_as_percent_of_the_mean_size": 25.0, "mean_absolute_difference_in_changes_between_members_as_percent_of_their_mean_size": 110.7}, "PBEsol against r²SCAN+rVV10": {"on_each_member's_sign": {"agree": 7, "disagree": 0}, "on_each_pair's_order": {"agree": 17, "disagree": 4}, "mean_difference": -2.09, "mean_absolute_difference_as_percent_of_the_mean_size": 13.0, "mean_absolute_difference_in_changes_between_members_as_percent_of_their_mean_size": 60.4}, "LDA against r²SCAN+rVV10": {"on_each_member's_sign": {"agree": 7, "disagree": 0}, "on_each_pair's_order": {"agree": 18, "disagree": 3}, "mean_difference": -5.61, "mean_absolute_difference_as_percent_of_the_mean_size": 14.4, "mean_absolute_difference_in_changes_between_members_as_percent_of_their_mean_size": 55.6}}}, {"quantity": "the monoclinic phase's static permittivity normal to the film, with its long axis (when stress-free) at about 55° to the film's normal, its twofold axis at about 55° to the film's normal and the normal within its obtuse angle", "methods_and_checks": ["DFT, for one domain at 0 K, from structures that the learned potential PET-MAD proposed. Each functional has its own relaxations. Against measurements, the static permittivity of stress-free cells in r²SCAN+rVV10 had errors of −31 to +145% (8 values) in HfO2 and its alloys and −11 to +27% (6 values) in ZrO2 and its alloys."], "members": [{"member": "1%", "r²SCAN+rVV10": 21.8, "r²SCAN": 22.2, "PBEsol": 22.5, "LDA": 21.1}, {"member": "2%", "r²SCAN+rVV10": 21.3, "r²SCAN": 21.7, "PBEsol": 22.1, "LDA": 20.7}, {"member": "3%", "r²SCAN+rVV10": 20.9, "r²SCAN": 21.3, "PBEsol": 21.7, "LDA": 20.4}], "agreement": {"margin": 0.2, "all methods": {"on_each_member's_sign": {"agree": 3, "disagree": 0}, "on_each_pair's_order": {"agree": 3, "disagree": 0}}, "r²SCAN against r²SCAN+rVV10": {"on_each_member's_sign": {"agree": 3, "disagree": 0}, "on_each_pair's_order": {"agree": 3, "disagree": 0}, "mean_difference": 0.4, "mean_absolute_difference_as_percent_of_the_mean_size": 1.9, "mean_absolute_difference_in_changes_between_members_as_percent_of_their_mean_size": 0.0}, "PBEsol against r²SCAN+rVV10": {"on_each_member's_sign": {"agree": 3, "disagree": 0}, "on_each_pair's_order": {"agree": 3, "disagree": 0}, "mean_difference": 0.767, "mean_absolute_difference_as_percent_of_the_mean_size": 3.6, "mean_absolute_difference_in_changes_between_members_as_percent_of_their_mean_size": 11.1}, "LDA against r²SCAN+rVV10": {"on_each_member's_sign": {"agree": 3, "disagree": 0}, "on_each_pair's_order": {"agree": 3, "disagree": 0}, "mean_difference": -0.6, "mean_absolute_difference_as_percent_of_the_mean_size": 2.8, "mean_absolute_difference_in_changes_between_members_as_percent_of_their_mean_size": 22.2}}}]}